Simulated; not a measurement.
{"fragment": "SiBrI3", "formula": "SiBrI3", "face": "tetragonal WSi₂(112)", "about": "Part of a network of reactions for the thermal atomic layer deposition of WSi2 on itself. The slab was cut from the crystal at rev-vdW-DF2's lattice (a = 3.226, c = 7.858 Å), and is 8.4 Å thick, with its lowest 57% of atoms held and Si outermost. In rev-vdW-DF2 it had the lowest surface energy of 19 endings of 9 low-index faces that aren't polar, each in its smallest cell, at chemical potentials midway between those of the film's equilibria with its two neighbouring solids. In rev-vdW-DF2's tests of this slab with Cl, CO and an adatom, a finer k-mesh than the energies' moved an energy of adsorption by up to 0.005 eV (0.3%), a wider cell (where the site was the same) by 0.04 eV (2.4%), and more held layers by 0.09 eV (5.5%), where the percentages are of those energies' mean size. Its outer atoms shift off their symmetric places, in patterns that lie within 0.02 eV a cell of one another. The film is taken to be this form of the crystal, though it may grow in another, or be amorphous.", "method": "Plane-wave PAW DFT. rev-vdW-DF2 made the structures and vibrations, from starts that learned potentials proposed, and r²SCAN+rVV10, optB88-vdW and RPBE are single points on those structures. optB88-vdW is close kin to rev-vdW-DF2, so their agreement shows little, and RPBE has no dispersion, so it binds large fragments too weakly. A star marks what is adsorbed. Each fragment is alone in its cell on a clean face, where a film that grows is crowded and rough. Energies are electronic, with no zero-point energy unless they say so. The slab is W24Si60, with its lowest 48 atoms held, in a cell of 1.24 nm² by 27.5 Å, with a dipole correction. Its k-mesh is 2×2 shifted for structures and 3×3 for energies, which are extrapolated from a Gaussian smearing of 0.2 eV. Each energy had a search for lower electronic states. rev-vdW-DF2's also tested for a magnet, and the other methods have spin only where it found one. Free molecules and solids were relaxed in rev-vdW-DF2 too, in cells and meshes of their own, and each method has one cutoff for them and the slab. Atoms count as bonded within 1.22 times the sum of their covalent radii plus 0.1 Å, and hollows of different stacking aren't told apart. Wavenumbers are with the slab held still, so by the reduced mass the stretch of a bond to one of its atoms is too low, by up to about half where that atom is much the lighter.", "search": "The learned potential PET-MAD relaxed 112 starts, which were made by bringing the free molecule down onto the face, so a form that lies behind a barrier isn't among them. It then tried 96 changes to the lowest. Another learned potential relaxed 144 more starts. DFT relaxed 6 of the proposed structures. Its state came from none of those searches' starts, but from a second search or a saddle's descent.", "known_errors": ["Against 9 binding energies of H, O and small molecules on Ru, Rh and Ir, derived from measurements, the mean absolute error was 0.33 eV (29% of the mean size) in rev-vdW-DF2, 0.49 (43%) in r²SCAN+rVV10, 0.33 (29%) in optB88-vdW and 0.29 (25%) in RPBE. In rev-vdW-DF2, all of them were too strong. RPBE's error is mostly that of NH₃ and two alkanes, which it binds too weakly or not at all. In rev-vdW-DF2, 7 differences between them of over 0.2 eV (0.61 on average) were 25% off, and 100% had the right sign. So rev-vdW-DF2 missed our pass mark (0.2 eV and 25%, with differences under 50% off and 85% right in sign). Trends between faces are barely tested. No measured case had a halogen, a precursor or a large ligand, or was on Mo or a compound.", "A random 75 early fragments were searched again, about three times as hard and from another seed. In rev-vdW-DF2 that found a state over 0.1 eV lower (3% of a mean formation energy) in 6 of them, by at most 0.8 eV. The larger ones among them had had about 50 to 65 starts on PET-MAD, where later ones have 112."], "in_rev-vdW-DF2": {"bonded": "I to 1 Si (×3)", "bonds_to_the_slab_Å": {"I3–Si(s)": [2.6], "I4–Si(s)": [2.71], "I5–Si(s)": [2.57]}, "own_bonds_Å": {"Br1–Si2": 2.31, "Si2–I3": 2.97, "Si2–I4": 2.75, "Si2–I5": 3.12}, "bader_charge_e": -0.75, "bader_charges_e": {"Br1": -0.61, "Si2": 0.93, "I3": -0.36, "I4": -0.32, "I5": -0.38}, "work_function_eV": {"clean": 4.63, "with_it": 4.85}, "largest_move_of_a_slab_atom_Å": 0.11, "wavenumbers_cm-1": "24 28 30 33 46 55 61 70 74 79 88 123 146 213 341", "poses_and_their_eV_above_it_on_the_structures_mesh": [["I to 1 Si (×3)", 0.0], ["no bond to the slab", 1.3]], "structure_Å": "Br1 0.00 0.00 4.71; Si2 0.53 0.08 2.46; I3 0.33 3.04 2.63; I4 3.27 0.02 2.70; I5 0.34 -3.03 2.60; Si(s) 0.37 3.16 0.03; Si(s) 3.53 -0.02 0.01; Si(s) 0.45 -3.28 0.04"}, "doubts": ["Some of these results are doubtful; see the notes after them."], "notes_on_the_results": {"doubts": ["In DFT 4 of its 6 starts didn't stay whole, and the lowest of those became SiBrI2* + I*, so this minimum may be a high and short-lived one, whose energy is no guide to how strongly the face binds it."]}, "run_times": ["a search for a fragment's poses with the learned potential PET-MAD (89 atoms): 768 s on 16 vCPUs (Intel Xeon).", "relaxations with a learned potential, and not DFT (89 atoms): 25 s on one shared H100.", "rev-vdW-DF2 relaxation of a slab, 7 runs (84 to 89 atoms): 26 to 682 s each on 16 vCPUs (AMD EPYC, Intel Xeon).", "rev-vdW-DF2 single point on a slab, with a search for lower electronic states, 3 runs (84 to 89 atoms): 15 to 663 s each on 16 vCPUs (AMD EPYC, Intel Xeon).", "r²SCAN+rVV10 single point on a slab, with a search for lower electronic states, 2 runs (84 to 89 atoms): 90 to 226 s each on 16 vCPUs (AMD EPYC, Intel Xeon).", "optB88-vdW single point on a slab, with a search for lower electronic states, 2 runs (84 to 89 atoms): 30 to 40 s each on 16 vCPUs (AMD EPYC).", "RPBE single point on a slab, with a search for lower electronic states, 2 runs (84 to 89 atoms): 39 to 44 s each on 16 vCPUs (AMD EPYC, Intel Xeon).", "rev-vdW-DF2 force constants of an adsorbate by finite differences in the DFT code (89 atoms): 463 s on 16 vCPUs (Intel Xeon)."]}